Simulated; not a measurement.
{"formula": "CaYAu4Zn2", "space_group": "P4/mmm", "property": "Mössbauer parameters", "of": {"nucleus": "197Au"}, "method": {"name": "r²SCAN", "program": "dft", "known_error": "Those of linear gold(I) were 11 to 38% too small, and those of square-planar gold(III) up to 1.9 mm/s off, most of all where the measured one is near zero."}, "notes": ["Spin–orbit coupling is left out, which can move the gradients at and beside Au. In our tests it moved some heavy elements' by next to nothing, and Bi's in Bi₂Se₃ by over half.", "The line was fitted to shifts from −1.47 to +2.45 mm/s, so one outside that range may be further off."], "structure": {"cell": {"a": 4.795, "c": 6.791}, "sites": [["Ca", "1a", 0, 0, 0], ["Y", "1d", 0.5, 0.5, 0.5], ["Au", "4i", 0, 0.5, 0.2512], ["Zn", "1b", 0, 0, 0.5], ["Zn", "1c", 0.5, 0.5, 0]], "relaxed_in": "r²SCAN", "starting_structure": "a calculated one from the Open Quantum Materials Database"}, "values": {"sites": {"Au": {"isomer_shift_mm_per_s": null, "quadrupole_splitting_mm_per_s": -0.22, "Vzz_1e21_V_per_m2": -1.88, "asymmetry": 0.75, "Vzz_axis": "at right angles to c"}}}, "ground_state": {"method": "r²SCAN", "program": "dft", "energy_above_hull_meV_per_atom": 106, "magnetic_order": "none"}, "notes_on_the_results": {"notes": ["The parameters are for atoms at rest. Velocities are for the γ ray of 77.3 keV. The splitting has the sign of eQVzz, for the ground level's tabulated quadrupole moment Q of +547 mb (Stone, IAEA, INDC(NDS)-0833, 2021).", "At Au the isomer shift comes out as +5.32 mm/s.", "At Au, a coarser mesh of k-points changes the quadrupole splitting by 0.03 mm/s.", "By Löwdin's projections in the DFT code, Au's d orbitals hold 9.70 electrons, and dxy + dx²−y² − (dxz + dyz)/2 − dz² is +0.02, with z along the axis of Vzz. These counts move charge from anions to cations, so they compare only between sites with like neighbours, and to about 0.03 electron. A positive imbalance makes Vzz more positive, but uneven p orbitals, which aren't counted, often outweigh it.", "The isomer shift is against a source in Pt, from the density at the nucleus by a straight line that is fitted to the measured shifts of 12 sites. It misses those by nearly a fifth of their range, so the shift isn't given as a value."]}, "run_times": {"this_property": ["r²SCAN single point with electric field gradients (8 atoms, 2,592 k-points): 1.8 min on 4 vCPUs (Intel Xeon).", "r²SCAN single point with electric field gradients on a coarser k-mesh as a check (8 atoms, 1,210 k-points): 43 s on 4 vCPUs (Intel Xeon).", "r²SCAN single point (8 atoms, 576 k-points): 22 s on 4 vCPUs (AMD EPYC).", "Together these used 12 vCPU-minutes."]}}